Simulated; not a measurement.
{"formula": "AgTcO4", "space_group": "I4_1/a", "property": "electronic permittivity and Born charges", "method": {"name": "HSE06 perturbation theory, with the ions held, on the structure from r²SCAN", "program": "dft", "known_error": "In our tests of HSE06 on 19 crystals without moments, the electronic permittivity was typically 2% from the measured one, and at worst 35% too low."}, "notes": ["The indices and the reflectance, at normal incidence, hold well below the gap and above the vibrations, and the polarisability is by Clausius and Mossotti's relation. A single permittivity is a mean over directions, and the single index and the reflectance follow from the mean electronic permittivity. The principal indices are listed lowest first, and the birefringence is their spread.", "Tensors have x along a and y in the plane of a and b, and a Born tensor is that of the atom at its site's listed position, with a row for each direction of the field.", "The structure's stability wasn't tested in HSE06.", "The remaining notes are on the crystal's structure and ground state.", "r²SCAN puts Cu's and Ag's filled d levels too high, so such a compound's gap is typically 0.8 to 1.5 eV too narrow, and can close."], "values": {"electronic_permittivity": 4.42, "refractive_index": 2.1, "principal_refractive_indices": [2.091, 2.108, 2.108], "birefringence": 0.017, "reflectance_below_the_gap": 0.126, "electronic_polarisability_Å3_per_formula_unit": 10.3, "electronic_permittivity_tensor": [[4.44, 0, 0], [0, 4.44, 0], [0, 0, 4.37]], "born_charges_e": [{"site": "Ag", "mean": 1.47, "tensor": [[1.5, -0.09, 0], [0.09, 1.5, 0], [0, 0, 1.4]]}, {"site": "Tc", "mean": 4.31, "tensor": [[4.17, 0.14, 0], [-0.14, 4.17, 0], [0, 0, 4.59]]}, {"site": "O", "mean": -1.44, "tensor": [[-1.11, 0.71, -0.69], [0.73, -1.73, 0.84], [-0.62, 0.86, -1.5]]}]}, "structure": {"origin_choice": 2, "cell": {"a": 5.292, "c": 11.596}, "sites": [["Ag", "4a", 0, 0.25, 0.125], ["Tc", "4b", 0, 0.25, 0.625], ["O", "16f", 0.1358, 0.0168, 0.7085]], "relaxed_in": "r²SCAN", "starting_structure": "a measured one from the Crystallography Open Database"}, "ground_state": {"method": "r²SCAN", "program": "dft", "energy_above_hull_meV_per_atom": 0, "magnetic_order": "none"}, "run_times": {"this_property": ["HSE06 single point (12 atoms, 32 k-points): 5 s on 16 vCPUs (AMD EPYC).", "HSE06 DFPT permittivity and Born charges with their ground state (12 atoms, 32 k-points, further k-points of its own for the field's response): 66 s on 16 vCPUs (Intel Xeon).", "Together these used 19 vCPU-minutes."]}}